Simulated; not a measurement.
{"formula": "NbO2", "space_group": "I4_1/a", "property": "the electronic and static permittivities, Born charges and optical vibrations at Γ", "method": {"name": "the dielectric response, starting from the crystal as relaxed in PBE+D3", "program": "our DFT code", "run_in": "PBE+D3", "as_run": ["Our DFT code calculated the response to a field and the vibrations at Γ by perturbation theory in PBE+D3, for the relaxed crystal."], "by_quantity": ["birefringence: PBE+D3, of the electrons alone, at long wavelengths; in size", "refractive index: PBE+D3, of the electrons alone, at long wavelengths"], "in_general": "Perturbation theory gives the electronic permittivity and, except in most magnets, the Born charges. Where it can't take the ground state's functional, another stands in. Harmonic vibrations give the ions' part. Against measurements, r²SCAN's electronic permittivity was typically 5% off (HSE06's 2%), at worst 31% high or 66% low, and the top frequency 3%. Across 120 crystals, r²SCAN's static permittivity was typically 4% off below 20, and 21% above. Our DFT code gives the electrons' response and force constants. A repeat uses VASP. Our own scripts take slopes where runs give only forces or Berry phases, impose symmetry and sum rules, find the modes, and apply Gonze and Lee's formulas.", "caveats": ["In our tests r²SCAN's ε∞ was 7% above measurement in GaAs, but 29% in Cu₂O, whose band edge has d states."]}, "notes": ["Our DFT code calculated the response to a field and the vibrations at Γ by perturbation theory in PBE+D3, for the relaxed crystal."], "caution": "Some of these results are doubtful; see the notes after them.", "values": {"electronic_permittivity": 13.13, "static_permittivity": 43.1, "refractive_index": 3.623, "birefringence": 0.294, "lowest_optical_vibration_at_Γ_in_cm⁻¹": 69, "highest_vibration_at_Γ_without_the_longitudinal_shift_in_cm⁻¹": 745, "highest_vibration_at_Γ_with_the_longitudinal_shift_in_cm⁻¹": 745}, "structure": {"origin_choice": 2, "cell": {"a": 13.7, "c": 6.018}, "sites": [["Nb", "16f", 0.1132, 0.1235, 0.4739], ["Nb", "16f", 0.1249, 0.3836, 0.2207], ["O", "16f", 0.0131, 0.3735, -0.015], ["O", "16f", 0.027, 0.3764, 0.5058], ["O", "16f", 0.1248, 0.0235, 0.7484], ["O", "16f", 0.1255, 0.0128, 0.2568]], "relaxed_in": "PBE+D3", "starting_structure": "a measured one from the Crystallography Open Database"}, "notes_on_the_results": {"notes": ["Electronic permittivity ε∞, with the ions held: 13.83 in the plane of a and b and 11.72 along c, with a mean of 13.13. Well below the gap and above the vibrations, the mean gives a refractive index of 3.623, and the birefringence is 0.294, with the lower index for a field along c. In PBE+D3, whose gaps are usually too narrow, the least direct gap is only 0.59 eV, so the index and the figures that follow from it may be too large. In our tests r²SCAN's ε∞ was 7% above measurement in GaAs, but 29% in Cu₂O, whose band edge has d states.", "Born charges in e, as means over directions: Nb1 +5.70 (principal values +3.77, +5.23 and +8.09), Nb2 +4.32 (principal values +1.78, +2.91 and +8.26), O1 −1.90 (principal values −4.11, −1.46 and −0.15), O2 −2.68 (principal values −4.14, −2.81 and −1.10), O3 −3.07 (principal values −5.04, −3.04 and −1.14), O4 −2.35 (principal values −5.12, −1.41 and −0.53).", "Static permittivity, with the ions free and the cell held: 51.2 in the plane of a and b and 26.7 along c, with a mean of 43.1. Of the 29.9 that the ions add to the mean, 13.3 comes from the vibration at 117 cm⁻¹ (kinetic energy 67% Nb and 33% O), 3.78 from that at 235 cm⁻¹ (90% O and 10% Nb) and 2.99 from that at 310 cm⁻¹ (76% O and 24% Nb). The lowest vibration that adds 0.1 or more is at 81 cm⁻¹ (56% Nb and 44% O), and adds 1.20. The polar vibrations' mean frequency, weighted by what each adds and taken over inverse squares, is 149 cm⁻¹.", "Optical vibrations at Γ, without the longitudinal shift, run from 69 to 745 cm⁻¹, and number 141. The lowest one's kinetic energy is 86% Nb and 14% O, and the highest one's 98% O. With the field that a long polar wave brings, the polar vibrations reach 736 cm⁻¹ at most, so the highest frequency is still the 745 of one that isn't polar."], "on_the_method": {"caveats": ["In PBE+D3, whose gaps are usually too narrow, the least direct gap is only 0.59 eV, so the index and the figures that follow from it may be too large."]}}, "run_times": {"this_calculation": ["Our DFT code, PBE+D3 DFPT Γ-point phonons, permittivity and Born charges with their ground state (48 atoms, 81 k-points, 160-point k-mesh for the field's response in a reduced basis): 69 min on 32 vCPUs (Intel Xeon)."]}}